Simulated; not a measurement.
{"formula": "SnGeS3", "space_group": "P2_1/c", "property": "an insulator's quasiparticle gap, with spin–orbit coupling", "method": {"name": "G₀W₀ with spin–orbit coupling, starting from the crystal as relaxed in r²SCAN+rVV10", "program": "dft", "run_in": "G₀W₀ with spin–orbit coupling", "as_run": ["G₀W₀ from r²SCAN, by the DFT code, on the structure that r²SCAN+rVV10 relaxed in the DFT code, with the screening's full dependence on frequency and without phonons. Each band edge is then moved as spin–orbit coupling moves it in r²SCAN."], "by_quantity": ["band gap, least direct gap: G₀W₀ from r²SCAN, plus r²SCAN's shift by spin–orbit coupling"], "in_general": "One step of many-body perturbation theory corrects the band edges, usually r²SCAN's. With elements beyond Ni, each then moves as spin–orbit coupling moves it in r²SCAN. Excitons and phonons are left out. On 23 heavy-atom crystals it missed measured gaps by 0.2 eV on average and 0.9 at worst, mostly too wide. Beyond those, CsF's was 0.8 too narrow. Copper's filled d levels make gaps about 1 eV too narrow, probably partly because our basis is incomplete. The DFT code calculates the quasiparticle levels, and r²SCAN's with and without the coupling. Our own scripts extrapolate the first in plane waves and k-points, interpolate them onto the crystal's denser bands, and add the coupling's effect.", "caveats": ["No parameter was fitted to measurement, but r²SCAN is G₀W₀'s usual start here because it came nearest to measured gaps in tests, which may have included this crystal."]}, "notes": ["G₀W₀ from r²SCAN, by the DFT code, on the structure that r²SCAN+rVV10 relaxed in the DFT code, with the screening's full dependence on frequency and without phonons. Each band edge is then moved as spin–orbit coupling moves it in r²SCAN."], "values": {"band_gap_by_G₀W₀_plus_r²SCAN's_shift_by_spin–orbit_coupling_in_eV": 2.54, "least_direct_gap_by_G₀W₀_plus_r²SCAN's_shift_by_spin–orbit_coupling_in_eV": 2.69, "excess_of_the_least_direct_gap_over_the_band_gap_by_G₀W₀_plus_r²SCAN's_shift_by_spin–orbit_coupling_in_eV": 0.14}, "structure": {"cell": {"a": 7.312, "b": 10.14, "c": 6.849, "beta": 105.2}, "sites": [["Sn", "4e", 0.1234, 0.0802, 0.2743], ["Ge", "4e", 0.3177, 0.7093, 0.4966], ["S", "4e", 0.0529, 0.6769, 0.9196], ["S", "4e", 0.2225, 0.5054, 0.415], ["S", "4e", 0.4907, 0.2159, 0.6873]], "relaxed_in": "r²SCAN+rVV10", "starting_structure": "a measured one from the Crystallography Open Database"}, "notes_on_the_results": {"notes": ["Band gap in G₀W₀, with spin–orbit coupling: 2.54 eV, indirect, from the zone-boundary point k = (0.5, 0, 0) to Γ. The least direct gap is 2.69 eV, at a point near k = (0.31, 0, 0.03). Here k is in the reciprocal axes of the conventional cell. Without the coupling the band gap is 2.54 eV. The steps and the error that follow are of that gap.", "In r²SCAN without rVV10, G₀W₀'s two edge states lie 1.66 eV apart. With bare exact exchange in place of r²SCAN's exchange and correlation they would lie 7.4 eV apart, so screening takes back 4.8 eV. The quasiparticles' weights Z are 0.77 at the top and 0.78 at the bottom.", "Convergence: 12 k-points, with the screening and the empty bands cut off at 100 eV, give an unconverged 2.55 eV. Extrapolating the mesh, from 8 and 12 points, changes that by +0.02 eV. Extrapolating the basis, by runs with harder PAW files and cutoffs of up to 260 eV on a coarser mesh, and by a remainder that is fitted to higher cutoffs in small cells, changes it by −0.03 eV. The numerical error is about ±0.06 eV, mostly from the basis."], "on_the_method": {"caveats": ["The numerical error is about ±0.06 eV, mostly from the basis."], "uncertainty_of_the_calculation": {"band gap": "0.06 eV"}}}, "run_times": {"this_calculation": ["G₀W₀@r²SCAN quasiparticle energies with their ground state, 3 runs (20 atoms): from 22 s (2×2×2 k-mesh, 1,205 bands, 100 eV screening cutoff) to 46 s (2 k-points, 2,467 bands, 165 eV screening cutoff) on 16 vCPUs (AMD EPYC), summing to 1.7 min.", "G₀W₀@r²SCAN quasiparticle energies with their ground state, 2 runs (20 atoms, 2 k-points): 37 s (1,205 bands, 100 eV screening cutoff) and 1.7 min (1,305 bands, 105 eV screening cutoff) on 4 vCPUs (Intel Xeon).", "G₀W₀@r²SCAN quasiparticle energies with their ground state (20 atoms, 2 k-points, 4,773 bands, 260 eV screening cutoff): 57 s on 60 vCPUs (AMD EPYC).", "r²SCAN+rVV10 single point with band energies, 2 runs (20 atoms, 20 k-points): 8 s (bands at 5 k-points) and 9 s (bands at 1 k-point) on 4 vCPUs (AMD EPYC).", "r²SCAN single point (20 atoms, 20 k-points): 8 s on 4 vCPUs (AMD EPYC).", "r²SCAN single point (20 atoms, 90 k-points): 15 s on 16 vCPUs (AMD EPYC).", "r²SCAN single point with band energies, 2 runs (20 atoms, 20 k-points): 9 s (bands at 30 k-points) and 16 s (bands at 78 k-points) on 16 vCPUs (AMD EPYC).", "r²SCAN single point with band energies (20 atoms, 20 k-points, bands at 10 k-points): 10 s on 4 vCPUs (AMD EPYC).", "r²SCAN+SOC single point with band energies (20 atoms, 20 k-points, with a search for the band edges over many further k-points): 20 s on 16 vCPUs (AMD EPYC).", "Together these used 1.9 vCPU-hours."]}}